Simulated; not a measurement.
{"material": "amorphous Sn₆₁Ga₁₈In₁₂Zn₉ oxide", "family": "amorphous oxide semiconductors", "design": {"base": "Sn", "second": "Zn", "second_percent": 9, "third": "In", "third_percent": 12, "fourth": "Ga", "fourth_percent": 18}, "nominal_atomic_percent": {"Ga": 6.52, "In": 4.35, "O": 63.77, "Sn": 22.1, "Zn": 3.26}, "method": "One cell of this glass, which learned potentials quenched from the melt and DFT then relaxed. One cell's values scatter about the glass's. Springs kept the hot anions from pairing. So fast a quench leaves more disorder than a real glass has, and the composition may really crystallise or unmix. VASP then calculated the cells in r²SCAN+rVV10 at one k-point, without spin. A cell counts as relaxed if no force is over 0.15 eV/Å. A learned potential proposes how the ions follow a strain or a field, and directions in which it slides are pinned. That can leave one cell's modulus a fifth too high. The moduli are Voigt's averages, an upper bound. Neighbours are counted within 1.32 times the cation's usual distance to its three nearest anions, and their means are over the cations. The mean bond length averages each kind of bond's median. The formation energy is from the elements' crystals and molecules, whose runs had their own cutoff and k-meshes, with no correction. The electrons' responses are plain r²SCAN's. ε∞ is from our DFT code, by perturbation theory on a 3×3×3 mesh, with the cells as VASP had relaxed them. The ions' part of κ is VASP's, with Born charges from a finite field at one k-point. The spectrum is VASP's, of independent electrons on a 3×3×3 mesh, with the empty bands raised by HSE06's shift. Tauc's line is fitted where α is 30,000 to 200,000 per cm, and no gap is given where it ends well below the cells' lowest transitions. The index is at 633 nm, from our DFT code's ε∞, with that spectrum's dispersion.", "check_against_measurements": {"summary": "Against measurements on dense films and bulk glasses of oxides and oxynitrides, this method's mean error, and its root-mean-square error in a change, were: density 1% low and 5% (45 cases); Young's modulus 18% low and 21% (29 cases); index 1% high and 3% (34 cases); dielectric constant κ 3% low and 37% (76 cases); Tauc gap 13% low and 23% (31 cases, and 1 with no value). Over amorphous materials of all sorts, they were 1% high and 2% for 50 bond lengths, and 1% high and 13% for 53 coordination numbers. No formation energy or thermal conductivity was compared. Those cases had ε∞ from VASP's finite field at one k-point, so the index and κ with our DFT code's ε∞ haven't been compared with measurements.", "properties": {"density": {"bar": "met", "least_change_taken_as_resolved": "12%"}, "Young's modulus": {"bar": "missed, with an error in a change of 21% (23% among films), against a bar of 11% and 64% for predicting no change", "least_change_taken_as_resolved": "26%"}, "refractive index": {"bar": "missed, with an error in a change of 4.1% among films, against a bar of 3.5% and 19% for predicting no change", "least_change_taken_as_resolved": "7%"}, "dielectric constant κ": {"bar": "missed, with an error in a change of 37% (45% among films), against a bar of 15% and 90% for predicting no change", "least_change_taken_as_resolved": "57%"}, "mean bond length": {"bar": "missed, with an error in a change of 2.7% among films, against a bar of 2% and 22% for predicting no change", "least_change_taken_as_resolved": "4%"}, "mean coordination number": {"bar": "missed, with an error in a change of 13% (15% among films), against a bar of 10% and 69% for predicting no change", "least_change_taken_as_resolved": "17%"}}}, "atoms_in_the_cell": {"Ga": 7, "In": 5, "O": 65, "Sn": 22, "Zn": 3}, "density_g_per_cm3": 6.257, "youngs_modulus_gpa": 118.237, "mean_coordination": 5.459, "mean_bond_length_angstrom": 2.043, "formation_energy_ev_per_atom": -1.772, "static_dielectric_constant": 12.815, "refractive_index": 2.092, "bulk_modulus_gpa": 106.106, "shear_modulus_gpa": 44.982, "electronic_dielectric_constant": 4.165, "hse06_gap_between_levels_at_gamma_ev": 2.517, "failures": [], "structure_from_the_learned_potential": {"cubic_cell_side_angstrom": 10.944, "positions_angstrom": {"Ga": [[4.728, 0.859, 7.706], [0.847, 9.56, 6.276], [2.976, 4.096, 0.472], [3.751, 8.679, 7.692], [4.129, 9.608, 5.154], [5.988, 3.924, 0.798], [1.009, 1.614, 0.917]], "In": [[10.183, 3.891, 9.321], [6.925, 5.968, 9.372], [10.59, 4.124, 2.145], [5.092, 9.043, 10.356], [2.416, 2.597, 4.148]], "O": [[0.7, 2.33, 9.028], [8.683, 5.883, 3.131], [7.065, 2.419, 0.397], [4.347, 2.882, 0.891], [4.838, 8.2, 6.223], [8.824, 3.995, 5.441], [2.579, 7.144, 7.849], [10.645, 6.004, 5.511], [10.908, 8.134, 7.061], [5.357, 5.359, 7.349], [3.629, 5.48, 1.481], [3.13, 9.187, 9.413], [0.212, 0.181, 10.536], [6.179, 5.442, 4.942], [0.412, 3.293, 3.965], [4.812, 0.283, 5.957], [5.359, 9.933, 8.372], [10.778, 4.241, 7.293], [10.572, 6.202, 8.754], [5.738, 4.118, 9.803], [3.788, 8.26, 0.957], [7.602, 10.812, 5.669], [1.87, 1.061, 2.656], [1.529, 6.409, 0.026], [5.984, 4.25, 2.646], [10.671, 8.61, 10.025], [3.692, 4.28, 4.495], [5.077, 7.089, 9.286], [1.57, 3.377, 1.331], [3.238, 9.897, 3.511], [6.036, 7.152, 2.98], [9.607, 1.561, 6.763], [0.848, 8.451, 4.456], [6.541, 8.542, 0.905], [6.986, 5.548, 0.545], [8.848, 8.444, 4.195], [0.565, 6.121, 2.596], [9.023, 2.054, 9.549], [6.468, 1.361, 8.138], [2.687, 9.606, 6.41], [8.509, 10.724, 0.462], [2.562, 0.847, 0.211], [7.974, 6.987, 7.276], [9.536, 7.76, 1.445], [3.417, 7.233, 3.427], [2.451, 4.773, 7.139], [1.1, 8.967, 1.592], [5.082, 10.603, 1.127], [6.457, 2.756, 5.052], [7.767, 0.649, 3.228], [8.659, 3.176, 2.657], [9.967, 4.844, 0.218], [0.714, 10.595, 7.942], [4.414, 1.609, 3.549], [2.897, 4.197, 9.573], [4.242, 2.721, 7.177], [8.161, 4.39, 8.549], [8.467, 7.258, 9.964], [0.063, 10.8, 5.054], [3.109, 1.068, 8.548], [8.836, 10.063, 8.289], [5.713, 9.787, 3.991], [10.281, 2.204, 1.111], [1.591, 2.242, 6.073], [10.261, 10.599, 2.605]], "Sn": [[9.075, 10.396, 4.356], [9.388, 8.122, 8.388], [2.262, 7.145, 1.711], [3.898, 1.088, 1.702], [4.646, 5.662, 3.259], [10.105, 0.759, 8.51], [8.481, 1.477, 1.486], [7.592, 4.242, 3.912], [6.138, 0.807, 4.512], [0.892, 6.17, 7.121], [10.148, 9.663, 0.754], [2.295, 2.857, 7.888], [10.327, 7.126, 3.889], [10.562, 2.941, 5.76], [1.949, 10.705, 9.546], [10.525, 6.712, 10.784], [5.018, 8.878, 2.38], [3.781, 5.686, 8.56], [1.235, 10.083, 3.31], [7.618, 7.028, 1.691], [7.153, 2.758, 9.295], [5.092, 3.962, 5.926]], "Zn": [[8.938, 5.328, 6.802], [6.288, 6.993, 6.249], [7.115, 10.476, 7.521]]}}, "structure_relaxed_by_dft": {"cubic_cell_side_angstrom": 10.922, "positions_angstrom": {"Ga": [[4.71, 0.854, 7.692], [0.842, 9.549, 6.263], [2.966, 4.089, 0.476], [3.743, 8.667, 7.678], [4.123, 9.577, 5.132], [5.963, 3.921, 0.804], [0.995, 1.608, 0.904]], "In": [[10.158, 3.87, 9.315], [6.907, 5.974, 9.357], [10.565, 4.114, 2.143], [5.081, 9.033, 10.334], [2.416, 2.584, 4.142]], "O": [[0.701, 2.312, 9.033], [8.664, 5.874, 3.131], [7.036, 2.411, 0.388], [4.333, 2.863, 0.891], [4.818, 8.163, 6.202], [8.807, 3.987, 5.438], [2.567, 7.135, 7.842], [10.644, 5.97, 5.484], [10.875, 8.112, 7.03], [5.341, 5.361, 7.346], [3.652, 5.473, 1.472], [3.116, 9.158, 9.414], [0.199, 0.175, 10.529], [6.167, 5.444, 4.936], [0.409, 3.271, 3.948], [4.801, 0.278, 5.939], [5.341, 9.905, 8.35], [10.765, 4.221, 7.289], [10.574, 6.19, 8.737], [5.701, 4.121, 9.783], [3.797, 8.246, 0.965], [7.599, 10.791, 5.668], [1.854, 1.053, 2.65], [1.565, 6.394, 0.01], [5.967, 4.244, 2.649], [10.674, 8.597, 10.0], [3.679, 4.273, 4.491], [5.058, 7.077, 9.296], [1.564, 3.37, 1.344], [3.242, 9.876, 3.479], [6.013, 7.143, 2.959], [9.589, 1.543, 6.741], [0.846, 8.435, 4.444], [6.557, 8.538, 0.888], [6.989, 5.532, 0.543], [8.836, 8.442, 4.148], [0.565, 6.113, 2.565], [8.985, 2.047, 9.518], [6.454, 1.355, 8.125], [2.683, 9.605, 6.396], [8.474, 10.699, 0.453], [2.56, 0.829, 0.212], [7.966, 6.985, 7.262], [9.525, 7.744, 1.444], [3.379, 7.2, 3.457], [2.449, 4.764, 7.121], [1.103, 8.946, 1.583], [5.092, 10.596, 1.112], [6.445, 2.755, 5.057], [7.751, 0.654, 3.216], [8.638, 3.168, 2.652], [9.96, 4.842, 0.221], [0.706, 10.565, 7.929], [4.41, 1.613, 3.544], [2.879, 4.176, 9.554], [4.235, 2.718, 7.17], [8.136, 4.393, 8.545], [8.459, 7.25, 9.951], [0.06, 10.793, 5.037], [3.09, 1.054, 8.536], [8.815, 10.033, 8.283], [5.727, 9.771, 3.983], [10.243, 2.221, 1.063], [1.591, 2.232, 6.066], [10.24, 10.588, 2.589]], "Sn": [[9.058, 10.39, 4.343], [9.38, 8.103, 8.377], [2.272, 7.136, 1.713], [3.885, 1.076, 1.702], [4.634, 5.658, 3.267], [10.075, 0.752, 8.493], [8.458, 1.478, 1.469], [7.576, 4.235, 3.909], [6.132, 0.812, 4.512], [0.896, 6.163, 7.097], [10.113, 9.64, 0.748], [2.287, 2.848, 7.881], [10.308, 7.104, 3.876], [10.543, 2.931, 5.747], [1.932, 10.672, 9.535], [10.535, 6.7, 10.763], [5.04, 8.884, 2.362], [3.767, 5.677, 8.56], [1.235, 10.064, 3.296], [7.608, 7.015, 1.686], [7.122, 2.762, 9.273], [5.078, 3.965, 5.923]], "Zn": [[8.919, 5.313, 6.805], [6.286, 6.989, 6.246], [7.094, 10.446, 7.515]]}}, "run_times": ["r²SCAN response to a field in our DFT code, 4 runs (97 to 102 atoms): 27 to 43 s each on one H100."]}